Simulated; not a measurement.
{"formula": "BiPt2O6", "space_group": "P-31m", "property": "optical response and colour of a metal", "method": {"name": "r²SCAN", "program": "dft", "known_error": "In our tests on 21 metals, its reflectance near 633 nm missed the measured one by 4 percentage points in the median, but by 19 to 28 in copper, TiN and AuAl₂, and in an earlier test by 38 in VN."}, "notes": ["The spectrum is that of independent particles, without local fields or spin–orbit coupling. The free electrons' damping isn't calculated, but taken as 0.1 eV. The transitions between bands are smeared by 0.1 eV, and their lifetimes, which would smooth peaks and dips, are left out.", "A reflectance is a flat surface's at normal incidence, and the colour is that of its mirror reflection in daylight. They and ε are means over polarisations. The film is free-standing and has that mean ε, and the sunlight is AM1.5G. The sphere is far smaller than the wavelength, and a value for a range is a mean over photon energy.", "The lowest plasmon is taken as the first energy at which ε₁ rises through zero with an ε₂ under 2, or under 5 if that zero is sharp. The strongest peak of energy loss can lie far higher."], "structure": {"cell": {"a": 5.274, "c": 4.729}, "sites": [["Bi", "1a", 0, 0, 0], ["Pt", "2d", "1/3", "2/3", 0.5], ["O", "6k", 0.3645, 0, 0.2725]], "relaxed_in": "r²SCAN", "starting_structure": "a calculated one from the Alexandria database"}, "values": {"unscreened_plasma_energy_of_free_electrons_eV": 2.31, "least_unscreened_plasma_energy_over_polarisations_eV": 1.89, "polarisation_of_plasmon_and_onset": "along c", "lowest_plasmon_eV": 1.46, "interband_onset_eV": null, "width_of_clear_window_above_plasmon_eV": 0.65, "reflectance_percent": {"450 nm": 27, "550 nm": 25, "633 nm": 19, "650 nm": 18}, "permittivity_at_633_nm": {"ε1": 6.6, "ε2": 0.85}, "interband_ε2": {"0.5 eV": 17, "0.75 eV": 11, "1 eV": 5.3, "1.25 eV": 2.3, "1.5 eV": 1.6, "2 eV": 0.87, "3 eV": 4.9, "5 eV": 8.7}, "colour_CIELAB": {"L*": 56, "a*": -3, "b*": -4, "C*": 5}, "sunlight_absorbed_by_an_opaque_piece_percent": 72, "daylight_through_a_10_nm_film_percent": 69, "width_of_hyperbolic_range_eV": 0.08, "absorption_of_a_small_sphere_in_water_um2_per_um3": {"400 to 700 nm": 6.4, "700 to 1350 nm": 12}, "mean_interband_ε2_from_800_to_2500_nm": 6.7}, "ground_state": {"method": "r²SCAN", "program": "dft", "energy_above_hull_meV_per_atom": 42, "magnetic_order": "none"}, "notes_on_the_results": {"notes": ["The free electrons' plasma energy is 2.31 eV (1.9 across c and 3.0 along c). The plasmon is given for light polarised along c, where the crystal conducts best. With the transitions between bands, the lowest plasmon lies at 1.46 eV, where that polarisation's ε₁ rises through zero and ε₂, with the free electrons' part, is 1.1. By axis, the lowest plasmons are: none under 8 eV (a zero at 0.87 eV is too damped) across c and 1.46 eV along c.", "Up to 8 eV, the mean ε₂ of the transitions between bands has local peaks of 17 at 0.5 eV, 5.2 at 2.9 eV and 9.1 at 5.6 eV. For light polarised along c, the ε₂ of the transitions between bands is already over 1 at 0.3 eV, the lowest energy that is looked at, so no onset is given. But it falls under 1 higher up. Counting only energies below 5 eV, it stays there longest from 1.37 eV, and that stretch ends at 2.11 eV. It stays under 1 from the plasmon up to 2.11 eV, which is a clear window of 0.65 eV.", "At 633 nm, depending on the polarisation, it reflects 23% across c and 13% along c, a contrast of 10 points.", "Between 0.5 and 5 eV, a small sphere of it in water absorbs with its most prominent peak at 1.22 eV, where its cross-section for each volume is 30 μm² per μm³ and ε is −3.4 + 1.8i for the polarisation that absorbs most. The sphere's plasmon needs ε₁ near −3.5 and a small ε₂.", "From 1.25 eV to 1.33 eV the crystal is hyperbolic: ε₁ is negative for one polarisation and positive for another, and in both larger in size than ε₂. The loss matters least at 1.30 eV, where ε is 3.5 + 2.8i across c and −1.9 + 1.5i along c. Its lower end is set by the positive ε₁, and just beyond it ε is 2.9 + 3.1i across c. Its upper end is set by the negative ε₁, and just beyond it ε is −1.3 + 1.4i along c.", "The remaining notes are on the crystal's structure and ground state.", "Spin–orbit coupling takes the ground state's density of states at the Fermi level from 0.23 to 0.29 per eV per atom."]}, "run_times": {"this_property": ["r²SCAN single point with independent-particle optics (9 atoms, 576 k-points, 91 bands, k·p interpolation between the k-points): 42 s on 4 vCPUs (AMD EPYC)."]}}